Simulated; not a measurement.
{"formula": "KGe3TaO9", "space_group": "P-6c2", "property": "surface energy and band edges", "of": {"face": "(1 0 -1 1)", "terminations": ["O, with O at 0.18 Å, O at 0.34 Å and Ge2O2 at 0.48 Å beneath it as cut", "KO2, with O at 0.17 Å beneath it as cut"]}, "method": {"name": "r²SCAN on a slab", "program": "dft"}, "notes": ["The cut breaks 10.8 K–O (2.93 to 3.56 Å), 3.6 Ge–O (1.73 to 1.76 Å) and 2.4 Ta–O (1.97 Å) bonds per nm², for the two new faces together.", "The slab's two sides differ, so its energy and stress are their means, and any pair of numbers is in the order of the terminations.", "The slab is bare and stoichiometric. A learned potential (PET-OMat) chose its cut.", "The values leave out spin–orbit coupling.", "The remaining notes are on the crystal's structure and ground state.", "In a wide-gap oxide of Ti, V, Nb, Ta, Mo or W, the gap in r²SCAN is typically 0 to 15% below the measured edge of absorption, by our tests."], "caution": "Some of these results are doubtful; see the notes after them.", "structure": {"cell": {"a": 6.99, "c": 10.215}, "sites": [["K", "2a", 0, 0, 0], ["Ge", "6k", 0.4485, 0.0429, 0.25], ["Ta", "2c", "1/3", "2/3", 0], ["O", "6k", 0.4013, 0.2676, 0.25], ["O", "12l", 0.1066, 0.429, 0.1099]], "relaxed_in": "r²SCAN", "starting_structure": "a measured one from the Crystallography Open Database", "slab": {"atoms": 84, "thickness_A": 15.6, "surface_cell": {"a": 6.99, "b": 12.38, "gamma": 73.6}}}, "values": {"mean_surface_energy_J_per_m2": null, "ionisation_energy_eV": null, "electron_affinity_eV": null}, "ground_state": {"method": "r²SCAN", "program": "dft", "energy_above_hull_meV_per_atom": 12, "magnetic_order": "none"}, "notes_on_the_results": {"notes": ["As cut, the slab has an electric field inside, from a polar cut or from charge that passes between its sides, and it wasn't relaxed. Another termination of this face needn't have one. Such a field tilts a slab's levels, and makes its energy depend on its thickness. So its figures are unreliable, and none is given as a value."], "on_the_method": {"known_error": "None applies, since it gives no value."}}, "run_times": {"this_property": ["The learned potential PET-OMat, first guess at the structure, which DFT may not use (28 atoms): 14 s on 4 vCPUs (AMD EPYC).", "The learned potential PET-OMat, screening and relaxations of candidate slabs, 8 runs: from 8 s (at most 128 atoms) to 18 min (at most 128 atoms, 9 faces) on 16 vCPUs, summing to 57 min.", "r²SCAN single point, 31 runs: from 15 s (56 atoms, 18 k-points) to 17 min (224 atoms, 18 k-points, cell with vacuum) on 16 vCPUs (AMD EPYC), summing to 2.6 h.", "r²SCAN single point, 3 runs (28 atoms): from 32 s (28 k-points) to 48 s (42 k-points) on 4 vCPUs (AMD EPYC), summing to 1.9 min.", "r²SCAN relaxation in a fixed cell, 3 runs (cell with vacuum): from 6.2 min (140 atoms, 2 k-points, 26 steps) to 21 min (224 atoms, 8 k-points, 14 steps) on 16 vCPUs, summing to 35 min.", "r²SCAN single point with band energies (224 atoms, 18 k-points, bands at 10 k-points, cell with vacuum): 11 min on 32 vCPUs (AMD EPYC).", "r²SCAN single point with band energies (28 atoms, 18 k-points, bands at 1 k-point): 15 s on 4 vCPUs (AMD EPYC).", "HSE06 single point with band energies (28 atoms, 18 k-points, bands at 1 k-point): 38 s on 16 vCPUs (AMD EPYC).", "Together these used 72 vCPU-hours.", "These runs were for 9 cuts of its faces together."]}}